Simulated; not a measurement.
{"formula": "C4H14Na2O9S4", "space_group": "Pc", "property": "Bader charges", "method": {"name": "r²SCAN+rVV10, with Bader's analysis of the density", "program": "our DFT code", "known_error": "In our tests on over 100 crystals, our DFT code's and VASP's mean charges of an element differed by 0.01 e in the median, and by about 0.3 e at most, in perchlorates, where our DFT code's match a calculation with all the electrons."}, "notes": ["Sites are numbered by element in the order of the structure's list, and are given only where an element's atoms differ by 0.05 e or more.", "A Bader charge is not an oxidation state: in a salt it's usually smaller, and in an alloy it also counts how the atoms share the space.", "Our own script averages the atoms' charges, and gives any maximum of the density on a bond between two like atoms of a non-metal or metalloid to those atoms.", "The remaining notes are on the crystal's structure and ground state.", "The gap in r²SCAN+rVV10 is typically 20 to 30% too narrow, by our tests."], "values": {"mean_charges_e": {"Na": 0.9, "H": 0.31, "C": -0.12, "O": -1.37, "S": 1.67}, "charges_of_unlike_sites_e": {"H1": 0.64, "H2": 0.61, "H3": 0.09, "H4": 0.09, "H5": 0.08, "H6": 0.07, "H7": 0.61, "H8": 0.61, "H9": 0.09, "H10": 0.06, "H11": 0.1, "H12": 0.08, "H13": 0.6, "H14": 0.63, "C1": -0.14, "C2": -0.09, "C3": -0.1, "C4": -0.15, "O1": -1.44, "O2": -1.44, "O3": -1.26, "O4": -1.42, "O5": -1.24, "O6": -1.43, "O7": -1.43, "O8": -1.25, "O9": -1.43, "S1": 3.36, "S2": 0.0, "S3": -0.02, "S4": 3.34}, "mean_basin_volumes_Å3": {"Na": 8.3, "H": 4.3, "C": 8.9, "O": 17.7, "S": 15.9}}, "structure": {"cell": {"a": 11.183, "b": 10.583, "c": 5.689, "beta": 95.68}, "sites": [["Na", "2a", 0, 0.0927, 0], ["Na", "2a", 0.0301, 0.4079, 0.2372], ["H", "2a", 0.1666, 0.0958, 0.423], ["H", "2a", 0.1986, 0.0288, 0.7977], ["H", "2a", 0.2842, 0.2978, 0.2698], ["H", "2a", 0.2988, 0.4725, 0.9675], ["H", "2a", 0.3899, 0.3715, 0.8086], ["H", "2a", 0.4302, 0.3583, 0.2588], ["H", "2a", 0.5759, 0.4779, 0.7419], ["H", "2a", 0.644, 0.3924, 0.5825], ["H", "2a", 0.6354, 0.1191, 0.4075], ["H", "2a", 0.6497, 0.3116, 0.1391], ["H", "2a", 0.7312, 0.0359, 0.2295], ["H", "2a", 0.7359, 0.2204, 0.959], ["H", "2a", 0.8304, 0.5265, 0.9382], ["H", "2a", 0.8595, 0.4015, 0.8101], ["C", "2a", 0.3199, 0.3743, 0.9297], ["C", "2a", 0.3581, 0.3058, 0.1586], ["C", "2a", 0.667, 0.2153, 0.0823], ["C", "2a", 0.7058, 0.1292, 0.2885], ["O", "2a", 0.104, 0.2812, 0.9448], ["O", "2a", 0.1416, 0.4136, 0.6092], ["O", "2a", 0.135, 0.0323, 0.3095], ["O", "2a", 0.2246, 0.2009, 0.6423], ["O", "2a", 0.5863, 0.4612, 0.5771], ["O", "2a", 0.7923, 0.3056, 0.5726], ["O", "2a", 0.8766, 0.0937, 0.6319], ["O", "2a", 0.8917, 0.463, 0.9264], ["O", "2a", 0.9231, 0.2195, 0.2937], ["S", "2a", 0.1875, 0.3119, 0.77], ["S", "2a", 0.4076, 0.1425, 0.1304], ["S", "2a", 0.5351, 0.1565, 0.901], ["S", "2a", 0.8346, 0.1906, 0.4586]], "relaxed_in": "r²SCAN+rVV10", "starting_structure": "a measured one from the Crystallography Open Database"}, "ground_state": {"method": "r²SCAN+rVV10", "program": "our DFT code", "energy_above_hull_meV_per_atom": 80, "magnetic_order": "none"}, "run_times": {"this_property": ["Our DFT code, r²SCAN+rVV10 single point with Bader charges (66 atoms, 72 k-points): 55 s on 16 vCPUs (AMD EPYC)."]}}